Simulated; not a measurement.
{"material": "amorphous Zr₂Al₂O₇", "defect": "interstitial N", "method": "These results are calculated by density functional theory, in the hybrid HSE06 unless a key names another functional. The film is modelled by 6 periodic cells, with no surface, which were chosen from 8 for a low energy and a wide gap. First the learned potential PET-MAD-S 1.6 quenched them from the melt at about 60 K/ps, with springs to keep hot anions from pairing. r²SCAN then aged each by keeping whichever of over 100 local disturbances lowered it, and r²SCAN+rVV10 relaxed it to zero stress. Plain r²SCAN then relaxed its atoms once more. Each site is a random hollow of a cell. The film only relaxes about the defect, and isn't melted or annealed with it, so an impurity that was there during growth may be bonded otherwise. The search can move the defect by a bond or more, and to another place at each charge. Our plane-wave PAW DFT code relaxed each charge at fixed volume and spin, first in r²SCAN (500 eV) from distorted starts and from the neighbouring charges' structures, and then in HSE06 (450 eV) from the best of those, at Γ. Spin–orbit coupling and zero-point motion are left out. Charged cells have Kumagai and Oba's correction, and vertical levels that of Gake et al., both in our own code, with the film's dielectric constants from perturbation theory in r²SCAN, at Γ in one to three of its cells.", "known_error": "In our tests, mostly on vacancies, H and main-group guests in oxides and nitrides, a site's thermodynamic level in HSE06 moved by 0.05 eV in VASP at the same structures (root mean square), by 0.2 in a cell four times as large, and by 0.2 with 60% more starts, which moved a mean of six sites by 0.1. Most hardly moved, and a few by 1 eV or more. Those starts moved HSE06's vertical levels by 0.4 eV, and formation energies in both HSE06 and r²SCAN by 0.2, apart from two sites in Si₃N₄. Where we compared them, HSE06's gaps of such cells lay from about 1.5 eV under measured ones (SiO₂ and AlN) to about 1 over (Nb₂O₅), so whether a level near an edge is in a real film's gap isn't settled.", "check_against_measurements": "In HSE06, eleven vertical levels in amorphous oxides were 0.9 eV from measured absorption, photoemission and detrapping energies (root mean square), which misses our bar of 0.6, though an absorption also has the attraction that these leave out. The error in a change was 1.2 eV, against 2.1 for predicting none. HSE06's thermodynamic levels in two silicate glasses failed against redox potentials in melts: under 80% of pairs were in order, and changes were worse than predicting none. A melt compensates each charge and these cells don't, and the errors follow the defect's charge, by about 1 eV for each unit.", "definitions": "A level is the Fermi level at which two relaxed charges are equal in energy, whatever barrier lies between them. A vertical level keeps the atoms of its first charge, and has no attraction between electron and hole. Each method's edges are its own highest filled and lowest empty levels of the same cell with nothing added. They can be tail states, and they and the film's own traps can lie on the miscoordinated atoms that a fast quench leaves. U is the level at which a charge gains an electron less that at which it loses one. It is given only at sites where every carrier is on or beside the defect, so its mean needn't be the difference of the mean levels. A carrier counts as spread if under about half of it lies in a sphere of 15 atoms' volume. So small a cell can't hold a shallow, hydrogen-like state. A state with no unpaired electron is spin-restricted. Each method has its own state of each charge, which is the lowest that it found, except that one with a spread carrier has to be 0.7 eV lower to count, and one with a carrier trapped elsewhere 0.5 eV. Charges that weren't tried can be lower, as the film itself can trap further carriers. A bond is any contact within 0.45 Å of the covalent radii's sum that no third atom bridges at over 80°. Formation energies have the Fermi level at the method's own valence edge, and exchange atoms with N₂ molecules. They leave out what the glass itself gained, where undoing the defect shows a gain. An atom's spin or share is that in its Voronoi cell.", "charges_tried": ["+1", "0", "−1", "−2", "−3"], "site": "2 of 6", "place_angstrom": [7.79, 2.64, 6.34], "the_host_cells_atoms_by_number_of_bonds_in_r2scan": {"Al": {"4": 7, "5": 10, "6": 3}, "O": {"2": 1, "3": 44, "4": 24, "5": 1}, "Zr": {"5": 1, "6": 4, "7": 10, "8": 5}}, "structure_before_relaxing_made_from_the_r2scan_host": {"lattice_angstrom": [[10.906, -0.056, -0.169], [-0.057, 10.584, 0.031], [-0.17, 0.031, 10.558]], "positions_angstrom": {"Al1": [3.55, 3.93, 9.39], "Al2": [6.1, 5.06, 1.66], "Al3": [6.37, 8.73, 8.16], "Al4": [2.34, 6.41, 5.36], "Al5": [7.37, 2.56, -0.12], "Al6": [3.26, 8.27, 7.89], "Al7": [9.19, 10.02, 7.3], "Al8": [7.34, 7.09, 10.39], "Al9": [6.21, 3.18, 7.43], "Al10": [3.85, 9.82, 2.45], "Al11": [1.69, 1.82, 9.35], "Al12": [5.55, 7.2, 3.31], "Al13": [10.15, 10.46, 10.35], "Al14": [8.52, 5.2, 7.94], "Al15": [10.39, 1.71, 5.35], "Al16": [9.75, 10.48, 2.83], "Al17": [2.32, 9.44, 0.17], "Al18": [3.51, 9.02, 5.2], "Al19": [0.51, 7.87, 9.12], "Al20": [1.7, 11.08, 6.83], "O21": [8.63, 7.05, 11.61], "O22": [9.28, 9.27, 5.56], "O23": [7.06, 4.76, 7.01], "O24": [3.32, 0.02, 4.25], "O25": [10.43, 8.75, 7.73], "O26": [4.67, 5.93, 2.3], "O27": [8.99, 6.41, 6.73], "O28": [6.18, 1.02, -0.25], "O29": [7.41, 1.8, 1.68], "O30": [6.36, 7.21, 7.3], "O31": [5.49, 0.22, 2.3], "O32": [6.04, 6.27, 0.26], "O33": [1.94, 3.55, 8.69], "O34": [9.99, 4.17, 8.03], "O35": [9.24, 3.93, 2.27], "O36": [2.39, 9.46, 6.8], "O37": [4.09, 9.04, 0.71], "O38": [6.7, 1.2, 4.71], "O39": [6.93, 7.88, 4.49], "O40": [4.21, 8.38, 3.57], "O41": [0.64, 4.02, 0.69], "O42": [9.15, 10.62, 1.08], "O43": [0.5, 9.16, -0.08], "O44": [4.7, 9.33, 8.39], "O45": [0.96, 0.86, 5.25], "O46": [6.14, 3.69, 0.49], "O47": [4.06, 6.75, 8.67], "O48": [0.84, 3.34, 3.15], "O49": [7.54, 2.78, 8.6], "O50": [1.65, 8.02, 4.74], "O51": [10.92, 3.38, 5.59], "O52": [9.26, 1.2, 6.61], "O53": [9.32, 6.59, 4.29], "O54": [0.67, 1.4, 7.9], "O55": [0.88, 6.72, 7.64], "O56": [3.35, 5.02, 0.09], "O57": [2.49, 0.24, 9.57], "O58": [-0.05, 6.53, 10.08], "O59": [3.41, 3.38, 2.35], "O60": [6.54, 8.3, 1.95], "O61": [11.32, 0.77, 2.28], "O62": [11.07, 1.51, 10.19], "O63": [7.11, 5.95, 2.95], "O64": [2.27, 8.2, 9.41], "O65": [4.89, 4.11, 8.3], "O66": [5.38, 5.88, 4.95], "O67": [2.07, 9.42, 2.02], "O68": [2.35, 6.92, 1.37], "O69": [2.64, 5.55, 3.83], "O70": [3.66, 2.33, 10.12], "O71": [8.97, 2.99, 10.47], "O72": [9.2, 0.17, 8.93], "O73": [9.46, 1.5, 3.8], "O74": [3.62, 7.45, 6.23], "O75": [7.02, 8.71, 9.83], "O76": [3.27, 2.56, 4.76], "O77": [5.43, 3.31, 5.74], "O78": [3.28, 1.29, 7.22], "O79": [8.42, 4.11, 4.71], "O80": [0.2, 5.95, 2.46], "O81": [8.19, 5.76, 9.53], "O82": [10.3, 8.76, 2.85], "O83": [5.84, 3.52, 2.98], "O84": [8.05, 9.89, 3.18], "O85": [5.15, 9.82, 5.7], "O86": [5.7, 1.45, 7.48], "O87": [7.44, 9.72, 7.21], "O88": [2.92, 5.02, 6.4], "O89": [0.59, 5.84, 5.43], "O90": [3.26, 0.96, 1.84], "Zr91": [4.24, 4.26, 4.19], "Zr92": [4.08, 6.97, 0.2], "Zr93": [8.42, 7.77, 2.87], "Zr94": [4.92, 5.83, 7.11], "Zr95": [7.63, 2.58, 3.56], "Zr96": [2.12, 1.52, 3.42], "Zr97": [1.18, 7.86, 2.78], "Zr98": [10.49, 2.47, 1.46], "Zr99": [7.51, 5.91, 5.24], "Zr100": [4.69, 1.32, 5.65], "Zr101": [6.97, 10.15, 1.22], "Zr102": [7.13, 9.82, 5.18], "Zr103": [10.48, 7.59, 5.98], "Zr104": [9.57, 2.16, 8.51], "Zr105": [4.47, 0.68, 8.89], "Zr106": [0.96, 4.65, 7.22], "Zr107": [4.93, 2.12, 1.46], "Zr108": [10.36, 4.63, 3.93], "Zr109": [2.13, 4.92, 1.82], "Zr110": [9.77, 5.38, 10.95], "N111": [7.79, 2.64, 6.34]}}, "gap_in_hse06_ev": 5.45, "gap_in_r2scan_ev": 4.21, "levels": [{"charges": "+1/0", "above_valence_edge_in_hse06_ev": 3.25, "below_conduction_edge_in_hse06_ev": 2.2, "above_valence_edge_in_r2scan_ev": 2.33}, {"charges": "0/−1", "above_valence_edge_in_hse06_ev": 2.65, "below_conduction_edge_in_hse06_ev": 2.79, "above_valence_edge_in_r2scan_ev": 1.7}, {"charges": "−1/−2", "above_valence_edge_in_hse06_ev": 3.57, "below_conduction_edge_in_hse06_ev": 1.88, "above_valence_edge_in_r2scan_ev": 2.76}, {"charges": "−2/−3", "above_valence_edge_in_hse06_ev": 2.92, "below_conduction_edge_in_hse06_ev": 2.53, "above_valence_edge_in_r2scan_ev": 2.15}, {"charges": "+1/−1", "above_valence_edge_in_hse06_ev": 2.95, "below_conduction_edge_in_hse06_ev": 2.5, "above_valence_edge_in_r2scan_ev": 2.01}, {"charges": "−1/−3", "above_valence_edge_in_hse06_ev": 3.24, "below_conduction_edge_in_hse06_ev": 2.2, "above_valence_edge_in_r2scan_ev": 2.46}], "vertical_levels": [{"from_charge": "0", "to_charge": "+1", "above_valence_edge_in_hse06_ev": 0.7, "below_conduction_edge_in_hse06_ev": 4.75}, {"from_charge": "0", "to_charge": "−1", "above_valence_edge_in_hse06_ev": 5.17, "below_conduction_edge_in_hse06_ev": 0.28}, {"from_charge": "−1", "to_charge": "0", "above_valence_edge_in_hse06_ev": 1.09, "below_conduction_edge_in_hse06_ev": 4.36}, {"from_charge": "−2", "to_charge": "−1", "above_valence_edge_in_hse06_ev": 0.7, "below_conduction_edge_in_hse06_ev": 4.75}, {"from_charge": "−2", "to_charge": "−3", "above_valence_edge_in_hse06_ev": 4.29, "below_conduction_edge_in_hse06_ev": 1.16}, {"from_charge": "−3", "to_charge": "−2", "above_valence_edge_in_hse06_ev": 1.7, "below_conduction_edge_in_hse06_ev": 3.75}], "u_by_charge_in_hse06_ev": {"0": -0.59, "−1": 0.92, "−2": -0.65}, "gained_by_the_glass_itself_in_hse06_ev": 0.83, "gained_by_the_glass_itself_in_r2scan_ev": 0.81, "states_in_hse06": [{"charge": "+1", "unpaired_electrons": 0, "carriers": "on or beside the defect", "lowest_of_the_charges_tried_at_fermi_levels": "below 2.95 eV", "formation_energy_in_hse06_ev": 0.62, "formation_energy_in_r2scan_ev": 1.44, "correction_included_in_hse06_ev": 0.12, "bonds_of_the_added_N": "O at 1.41, O at 1.42, Al at 2.08, Zr at 2.19 Å", "new_bonds_between_anions": ["O38–N111 at 1.42 Å", "O52–N111 at 1.41 Å"], "unpaired_electrons_tried_in_either_method": [0, 2], "starts": {"HSE06": 1, "r²SCAN": 23}, "largest_force_ev_per_angstrom": 0.018, "relaxed_positions_of_atoms_that_moved_over_0.15_angstrom": {"Al1": [3.54, 3.72, 9.33], "Al2": [6.22, 5.17, 1.74], "Al3": [5.85, 8.49, 8.0], "Al4": [2.33, 6.48, 5.17], "Al5": [7.42, 3.06, -0.46], "Al6": [2.97, 8.36, 7.73], "Al7": [8.44, 9.22, 8.17], "Al8": [7.48, 7.21, 10.53], "Al9": [6.12, 3.19, 7.22], "Al10": [4.27, 9.74, 1.92], "Al11": [1.56, 1.47, 8.59], "Al12": [5.49, 7.0, 3.41], "Al13": [10.29, 10.46, 10.48], "Al14": [8.37, 4.94, 7.99], "Al15": [10.31, 1.82, 5.57], "Al16": [10.04, 10.62, 3.36], "Al17": [2.43, 9.4, 0.0], "Al18": [3.62, 8.95, 4.71], "Al19": [0.45, 7.6, 9.39], "Al20": [1.42, 10.45, 6.08], "O21": [8.79, 6.94, 11.71], "O22": [8.85, 8.98, 6.36], "O23": [6.81, 4.92, 6.87], "O24": [2.7, -0.09, 4.74], "O25": [9.99, 8.28, 8.4], "O27": [8.95, 6.17, 6.86], "O28": [6.8, 1.41, -0.61], "O29": [7.18, 1.57, 2.14], "O30": [6.28, 7.42, 6.68], "O31": [5.42, 0.16, 0.81], "O32": [6.14, 6.42, 0.38], "O33": [2.05, 3.23, 8.48], "O34": [10.01, 4.01, 8.11], "O35": [9.31, 4.06, 2.25], "O36": [1.35, 8.89, 6.87], "O37": [4.16, 8.79, 0.33], "O38": [6.89, 1.25, 5.16], "O39": [6.85, 8.01, 4.29], "O40": [4.56, 8.52, 3.21], "O41": [0.6, 3.88, 0.74], "O42": [9.5, 11.0, 1.34], "O43": [0.61, 9.09, 0.21], "O44": [4.33, 9.51, 8.11], "O45": [0.05, 0.32, 5.15], "O46": [6.36, 3.82, 0.63], "O47": [4.46, 7.11, 8.55], "O49": [7.58, 3.25, 8.39], "O50": [2.1, 7.97, 4.12], "O52": [8.71, 1.71, 6.5], "O53": [9.33, 6.91, 4.45], "O54": [0.08, 1.5, 7.48], "O55": [0.66, 6.44, 7.96], "O56": [3.26, 4.94, -0.09], "O58": [0.23, 6.38, 10.56], "O59": [3.43, 3.2, 2.28], "O60": [7.39, 8.8, 1.23], "O61": [11.55, 0.85, 2.45], "O62": [11.1, 1.34, 9.79], "O63": [7.1, 6.19, 2.91], "O64": [2.17, 8.09, 9.3], "O66": [5.26, 5.86, 4.84], "O67": [2.46, 9.72, 1.82], "O68": [2.52, 6.93, 1.36], "O69": [2.63, 5.34, 3.83], "O70": [4.09, 2.33, 10.26], "O72": [8.91, -0.04, 9.37], "O73": [9.52, 1.87, 3.8], "O74": [3.51, 7.67, 6.09], "O75": [7.22, 8.25, 9.15], "O76": [3.0, 2.5, 4.81], "O77": [5.14, 3.18, 5.69], "O78": [2.52, 0.9, 7.08], "O79": [8.49, 4.44, 4.65], "O80": [0.36, 6.03, 2.59], "O81": [8.21, 5.62, 9.63], "O82": [10.39, 8.9, 2.79], "O83": [5.94, 3.64, 3.06], "O84": [8.37, 9.95, 3.76], "O85": [4.99, 9.98, 5.4], "O86": [5.16, 1.65, 7.69], "O87": [6.87, 9.94, 7.49], "O88": [2.91, 5.22, 6.45], "O89": [0.62, 6.06, 5.54], "O90": [4.29, 0.82, 2.81], "Zr92": [4.16, 6.79, 0.1], "Zr93": [8.49, 8.01, 2.88], "Zr94": [4.84, 5.86, 6.98], "Zr95": [7.67, 2.75, 3.86], "Zr96": [2.41, 1.54, 3.2], "Zr97": [1.18, 8.05, 2.37], "Zr98": [10.46, 2.46, 1.65], "Zr99": [7.54, 6.18, 5.31], "Zr100": [4.22, 1.22, 5.92], "Zr101": [7.54, 10.71, 0.8], "Zr102": [7.11, 9.69, 5.45], "Zr103": [10.37, 7.55, 6.43], "Zr105": [4.69, 0.56, 9.31], "Zr107": [5.23, 2.19, 1.53], "Zr108": [10.45, 4.79, 3.95], "Zr110": [9.72, 5.25, 11.02], "N111": [7.5, 2.24, 5.99]}}, {"charge": "0", "unpaired_electrons": 1, "carriers": "on or beside the defect", "formation_energy_in_hse06_ev": 3.87, "formation_energy_in_r2scan_ev": 3.77, "bonds_of_the_added_N": "O at 1.34, Al at 2.00, Zr at 2.16 Å", "new_bonds_between_anions": ["O52–N111 at 1.34 Å"], "atoms_with_most_spin": [{"atom": "N111", "spin": 0.74}, {"atom": "O52", "spin": 0.15, "from_the_added_atom_angstrom": 1.3, "bonds": "N at 1.34, Al at 1.85, Zr at 2.16 Å"}], "other_minima": [{"uncorrected_energy_over_this_in_hse06_ev": 0.1, "unpaired_electrons": 1}], "unpaired_electrons_tried_in_either_method": [1, 3], "starts": {"HSE06": 3, "r²SCAN": 28}, "largest_force_ev_per_angstrom": 0.021, "relaxed_positions_of_atoms_that_moved_over_0.15_angstrom": {"Al1": [3.61, 3.74, 9.38], "Al2": [6.22, 5.24, 1.64], "Al3": [6.02, 8.65, 7.89], "Al4": [2.33, 6.44, 5.14], "Al5": [7.45, 2.92, -0.34], "Al6": [3.02, 8.25, 7.77], "Al7": [8.59, 9.3, 7.97], "Al8": [7.52, 7.29, 10.45], "Al10": [4.16, 9.76, 1.97], "Al11": [1.67, 1.51, 8.6], "Al12": [5.51, 7.03, 3.39], "Al13": [10.3, 10.5, 10.33], "Al14": [8.39, 4.98, 8.02], "Al15": [10.33, 1.88, 5.61], "Al16": [10.02, 10.63, 3.48], "Al17": [2.39, 9.43, 0.01], "Al18": [3.57, 8.9, 4.76], "Al19": [0.46, 7.59, 9.34], "Al20": [1.49, 10.47, 6.15], "O21": [8.85, 7.02, 11.66], "O22": [8.94, 9.01, 6.14], "O23": [6.85, 4.92, 6.93], "O24": [2.72, -0.09, 4.76], "O25": [10.02, 8.23, 8.27], "O26": [4.69, 5.98, 2.14], "O27": [8.98, 6.18, 6.82], "O28": [6.98, 1.22, -0.49], "O29": [7.1, 1.73, 2.23], "O30": [6.25, 7.35, 6.78], "O31": [5.39, 0.19, 0.95], "O32": [6.16, 6.43, 0.22], "O33": [2.13, 3.28, 8.51], "O35": [9.36, 4.12, 2.25], "O36": [1.39, 8.88, 6.85], "O37": [4.13, 8.83, 0.38], "O38": [6.3, 1.01, 4.71], "O39": [6.88, 8.0, 4.3], "O40": [4.56, 8.57, 3.26], "O41": [0.62, 3.88, 0.77], "O42": [9.43, 11.06, 1.09], "O43": [0.55, 9.1, 0.18], "O44": [4.45, 9.39, 8.26], "O45": [0.12, 0.39, 5.21], "O46": [6.38, 3.81, 0.65], "O47": [4.12, 6.88, 8.54], "O49": [7.61, 3.28, 8.54], "O50": [2.08, 7.96, 4.11], "O51": [10.93, 3.56, 5.53], "O52": [8.81, 1.82, 6.65], "O53": [9.33, 6.79, 4.38], "O54": [0.22, 1.69, 7.47], "O55": [0.79, 6.44, 7.91], "O57": [2.68, 0.37, 9.66], "O58": [0.26, 6.37, 10.5], "O59": [3.36, 3.23, 2.36], "O60": [7.3, 8.7, 1.25], "O61": [11.43, 0.83, 2.49], "O62": [11.22, 1.4, 9.82], "O63": [7.11, 6.21, 2.84], "O64": [2.14, 8.19, 9.31], "O67": [2.37, 9.69, 1.84], "O69": [2.67, 5.38, 3.76], "O70": [4.19, 2.34, 10.28], "O73": [9.38, 1.83, 3.93], "O74": [3.47, 7.58, 6.1], "O75": [7.34, 8.41, 9.09], "O76": [3.05, 2.47, 4.92], "O77": [5.31, 3.17, 5.7], "O78": [2.62, 0.86, 7.14], "O79": [8.35, 4.41, 4.64], "O80": [0.34, 6.03, 2.58], "O82": [10.38, 8.91, 2.95], "O83": [5.81, 3.7, 3.1], "O84": [8.24, 10.03, 3.43], "O85": [4.92, 9.75, 5.63], "O86": [5.24, 1.58, 7.74], "O87": [7.01, 10.0, 7.29], "O88": [2.99, 5.07, 6.27], "O89": [0.64, 6.05, 5.51], "O90": [4.1, 0.85, 2.79], "Zr91": [4.14, 4.13, 4.27], "Zr92": [4.14, 6.82, 0.11], "Zr93": [8.5, 7.95, 2.84], "Zr95": [7.4, 2.67, 4.08], "Zr96": [2.28, 1.59, 3.32], "Zr97": [1.13, 8.04, 2.37], "Zr98": [10.43, 2.48, 1.66], "Zr99": [7.53, 6.17, 5.34], "Zr100": [4.4, 1.16, 5.89], "Zr101": [7.45, 10.67, 1.22], "Zr102": [7.0, 9.81, 5.27], "Zr103": [10.42, 7.55, 6.34], "Zr105": [4.77, 0.52, 9.41], "Zr107": [5.13, 2.26, 1.63], "Zr108": [10.33, 4.81, 3.95], "N111": [7.66, 2.35, 6.2]}}, {"charge": "−1", "unpaired_electrons": 0, "carriers": "on or beside the defect", "lowest_of_the_charges_tried_at_fermi_levels": "above 2.95 eV and below 3.24 eV", "formation_energy_in_hse06_ev": 6.52, "formation_energy_in_r2scan_ev": 5.47, "correction_included_in_hse06_ev": 0.06, "bonds_of_the_added_N": "O at 1.46, Al at 1.85, Zr at 2.17, Zr at 2.23 Å", "new_bonds_between_anions": ["O52–N111 at 1.46 Å"], "unpaired_electrons_tried_in_either_method": [0, 2], "starts": {"HSE06": 2, "r²SCAN": 32}, "largest_force_ev_per_angstrom": 0.024, "relaxed_positions_of_atoms_that_moved_over_0.15_angstrom": {"Al1": [3.52, 3.69, 9.38], "Al2": [6.34, 5.09, 1.86], "Al3": [5.82, 8.41, 8.15], "Al4": [2.29, 6.52, 5.17], "Al5": [7.54, 2.88, -0.37], "Al6": [2.76, 8.99, 7.56], "Al7": [8.43, 9.14, 8.11], "Al8": [7.56, 7.07, 10.47], "Al9": [5.98, 3.31, 7.41], "Al10": [4.16, 9.72, 1.95], "Al11": [1.65, 1.39, 8.53], "Al12": [5.52, 7.06, 3.45], "Al13": [10.27, 10.55, 10.28], "Al14": [8.41, 4.82, 7.96], "Al15": [10.3, 1.96, 5.23], "Al16": [10.04, 10.65, 3.07], "Al17": [2.45, 9.44, -0.06], "Al18": [3.45, 8.96, 4.7], "Al19": [0.47, 7.66, 9.34], "Al20": [1.18, 10.63, 6.07], "O21": [8.81, 6.93, 11.71], "O22": [8.73, 8.78, 6.28], "O23": [6.76, 4.96, 6.99], "O24": [2.6, -0.02, 4.75], "O25": [9.93, 8.17, 8.35], "O27": [8.97, 6.03, 6.8], "O28": [6.99, 1.21, -0.41], "O29": [6.99, 1.61, 2.41], "O30": [6.22, 7.45, 6.71], "O31": [5.38, 0.15, 0.96], "O32": [6.28, 6.25, 0.43], "O33": [2.12, 3.15, 8.4], "O34": [10.04, 3.89, 7.97], "O35": [9.42, 4.26, 2.15], "O36": [1.02, 8.99, 6.67], "O37": [4.15, 8.74, 0.35], "O38": [6.39, 1.04, 4.99], "O39": [6.88, 8.07, 4.33], "O40": [4.54, 8.55, 3.26], "O42": [9.44, 11.03, 1.13], "O43": [0.6, 9.2, 0.11], "O44": [4.39, 9.5, 8.3], "O45": [0.07, 0.49, 4.79], "O46": [6.52, 3.71, 0.74], "O47": [4.7, 7.02, 8.76], "O49": [7.51, 3.15, 8.42], "O50": [2.06, 7.94, 4.04], "O51": [11.02, 3.58, 5.39], "O52": [8.53, 0.77, 6.51], "O53": [9.34, 6.82, 4.41], "O54": [0.32, 1.41, 7.08], "O55": [0.66, 6.36, 8.03], "O56": [3.32, 4.91, -0.03], "O57": [2.73, 0.45, 9.73], "O58": [0.28, 6.69, 10.73], "O59": [3.45, 3.24, 2.41], "O60": [7.25, 8.67, 1.34], "O61": [11.57, 0.88, 2.16], "O62": [11.13, 1.32, 9.46], "O63": [7.13, 6.2, 3.01], "O64": [2.1, 8.36, 9.08], "O65": [4.74, 4.27, 8.28], "O66": [5.25, 5.95, 4.9], "O67": [2.4, 9.6, 1.78], "O68": [2.62, 6.86, 1.4], "O69": [2.68, 5.36, 3.86], "O70": [4.25, 2.38, 10.3], "O72": [9.07, -0.05, 9.01], "O73": [9.46, 1.98, 3.49], "O74": [3.3, 7.8, 6.21], "O75": [7.29, 8.2, 9.2], "O76": [3.11, 2.5, 4.98], "O78": [2.6, 0.37, 7.22], "O79": [8.34, 4.4, 4.64], "O80": [0.44, 6.01, 2.63], "O81": [8.35, 5.62, 9.56], "O82": [10.38, 8.89, 2.73], "O83": [5.9, 3.7, 3.16], "O84": [8.29, 10.06, 3.38], "O85": [4.84, 9.8, 5.57], "O86": [5.15, 1.67, 7.73], "O87": [6.79, 9.85, 7.57], "O88": [2.96, 5.22, 6.38], "O89": [0.62, 6.07, 5.57], "O90": [4.08, 0.83, 2.81], "Zr92": [4.31, 6.72, 0.24], "Zr93": [8.48, 7.98, 2.87], "Zr94": [4.78, 5.98, 7.07], "Zr95": [7.48, 2.58, 4.22], "Zr96": [2.27, 1.6, 3.33], "Zr97": [1.12, 7.98, 2.18], "Zr99": [7.5, 6.21, 5.37], "Zr100": [4.44, 1.15, 5.85], "Zr101": [7.43, 10.62, 1.33], "Zr102": [6.99, 9.77, 5.57], "Zr103": [10.35, 7.51, 6.41], "Zr104": [9.41, 1.84, 8.08], "Zr105": [4.85, 0.54, 9.41], "Zr107": [5.17, 2.24, 1.65], "Zr108": [10.31, 4.89, 3.93], "N111": [8.65, 2.16, 6.07]}}, {"charge": "−2", "unpaired_electrons": 1, "carriers": "on or beside the defect", "formation_energy_in_hse06_ev": 10.09, "formation_energy_in_r2scan_ev": 8.23, "correction_included_in_hse06_ev": 0.06, "bonds_of_the_added_N": "Zr at 2.04, Zr at 2.06, Zr at 2.26 Å", "atoms_with_most_spin": [{"atom": "N111", "spin": 0.77}, {"atom": "O38", "spin": 0.1, "from_the_added_atom_angstrom": 2.3, "bonds": "Zr at 2.09, Zr at 2.11, Zr at 2.37, Zr at 2.50 Å"}], "other_minima": [{"uncorrected_energy_over_this_in_hse06_ev": 0.55, "unpaired_electrons": 1, "carriers": "some trapped elsewhere in the film"}], "unpaired_electrons_tried_in_either_method": [1], "starts": {"HSE06": 2, "r²SCAN": 28}, "largest_force_ev_per_angstrom": 0.014, "relaxed_positions_of_atoms_that_moved_over_0.15_angstrom": {"Al1": [3.53, 3.65, 9.39], "Al2": [6.32, 5.1, 1.75], "Al3": [5.87, 8.44, 8.14], "Al4": [2.29, 6.5, 5.12], "Al5": [7.48, 2.83, -0.36], "Al6": [2.8, 8.99, 7.52], "Al7": [8.47, 9.17, 8.04], "Al8": [7.58, 7.15, 10.5], "Al9": [5.96, 3.36, 7.48], "Al10": [4.03, 9.7, 1.84], "Al11": [1.67, 1.36, 8.51], "Al12": [5.49, 7.05, 3.38], "Al13": [10.28, 10.54, 10.21], "Al14": [8.39, 4.91, 7.98], "Al15": [10.18, 1.87, 5.38], "Al16": [10.01, 10.59, 3.19], "Al17": [2.39, 9.37, -0.15], "Al18": [3.39, 8.97, 4.62], "Al19": [0.45, 7.63, 9.25], "Al20": [1.18, 10.6, 6.07], "O21": [8.88, 6.9, 11.71], "O22": [8.79, 8.9, 6.2], "O23": [6.74, 5.05, 7.04], "O24": [2.53, -0.02, 4.65], "O25": [9.93, 8.14, 8.25], "O26": [4.76, 5.95, 2.15], "O27": [8.93, 6.07, 6.76], "O28": [7.0, 1.14, -0.48], "O29": [7.16, 1.72, 2.26], "O30": [6.21, 7.56, 6.63], "O31": [5.46, 0.1, 1.08], "O32": [6.29, 6.26, 0.33], "O33": [2.13, 3.13, 8.39], "O34": [10.05, 3.99, 8.04], "O35": [9.36, 4.2, 2.13], "O36": [1.04, 8.94, 6.63], "O37": [4.14, 8.75, 0.27], "O38": [5.09, 1.74, 3.86], "O39": [6.85, 8.0, 4.23], "O40": [4.49, 8.59, 3.18], "O42": [9.46, 11.02, 1.06], "O44": [4.43, 9.52, 8.25], "O45": [-0.1, 0.36, 4.95], "O46": [6.41, 3.69, 0.66], "O47": [4.74, 7.05, 8.71], "O49": [7.5, 3.22, 8.44], "O50": [2.02, 7.9, 3.99], "O51": [10.93, 3.5, 5.46], "O52": [8.79, 1.93, 6.42], "O53": [9.31, 6.76, 4.38], "O54": [0.35, 1.38, 7.17], "O55": [0.65, 6.35, 7.94], "O56": [3.3, 4.88, -0.05], "O57": [2.71, 0.37, 9.67], "O58": [0.28, 6.63, 10.65], "O60": [7.35, 8.61, 1.2], "O61": [11.48, 0.87, 2.33], "O62": [11.18, 1.36, 9.54], "O63": [7.13, 6.18, 2.92], "O64": [2.12, 8.28, 9.01], "O65": [4.71, 4.32, 8.3], "O66": [5.24, 5.94, 4.85], "O67": [2.27, 9.37, 1.66], "O68": [2.59, 6.81, 1.37], "O69": [2.74, 5.32, 3.86], "O70": [4.22, 2.32, 10.31], "O72": [9.14, 0.01, 8.88], "O73": [9.39, 1.96, 3.66], "O74": [3.32, 7.8, 6.14], "O75": [7.35, 8.21, 9.14], "O76": [2.99, 2.56, 5.1], "O78": [2.62, 0.32, 7.16], "O79": [8.29, 4.32, 4.68], "O80": [0.4, 5.92, 2.6], "O81": [8.38, 5.67, 9.58], "O83": [5.96, 3.85, 3.08], "O84": [8.24, 10.01, 3.28], "O85": [4.8, 9.83, 5.45], "O86": [5.13, 1.73, 7.77], "O87": [6.86, 9.89, 7.54], "O88": [2.92, 5.26, 6.42], "O89": [0.61, 6.0, 5.49], "O90": [3.51, 0.82, 2.13], "Zr91": [4.25, 4.05, 4.29], "Zr92": [4.29, 6.71, 0.18], "Zr93": [8.48, 7.92, 2.83], "Zr94": [4.77, 6.02, 7.03], "Zr95": [7.3, 2.55, 4.14], "Zr96": [2.23, 1.67, 3.36], "Zr97": [1.03, 7.89, 2.12], "Zr98": [10.37, 2.47, 1.61], "Zr99": [7.47, 6.11, 5.28], "Zr100": [4.5, 1.21, 5.8], "Zr101": [7.45, 10.59, 1.31], "Zr102": [6.9, 9.57, 5.56], "Zr103": [10.34, 7.5, 6.31], "Zr104": [9.51, 2.01, 8.26], "Zr105": [4.86, 0.57, 9.42], "Zr107": [5.13, 2.17, 1.79], "Zr110": [9.84, 5.24, 10.95], "N111": [6.71, 1.03, 5.36]}}, {"charge": "−3", "unpaired_electrons": 0, "lowest_of_the_charges_tried_at_fermi_levels": "above 3.24 eV", "formation_energy_in_hse06_ev": 13.01, "formation_energy_in_r2scan_ev": 10.38, "correction_included_in_hse06_ev": 0.38, "bonds_of_the_added_N": "Zr at 1.96, Zr at 1.96, Zr at 2.15 Å", "unpaired_electrons_tried_in_either_method": [0], "starts": {"HSE06": 1, "r²SCAN": 13}, "largest_force_ev_per_angstrom": 0.028, "relaxed_positions_of_atoms_that_moved_over_0.15_angstrom": {"Al1": [3.54, 3.66, 9.37], "Al2": [6.33, 5.08, 1.8], "Al3": [5.88, 8.44, 8.14], "Al4": [2.29, 6.51, 5.12], "Al5": [7.51, 2.85, -0.36], "Al6": [2.81, 9.0, 7.51], "Al7": [8.47, 9.18, 8.05], "Al8": [7.58, 7.15, 10.51], "Al9": [5.99, 3.35, 7.45], "Al10": [4.03, 9.72, 1.81], "Al11": [1.69, 1.36, 8.5], "Al12": [5.5, 7.08, 3.4], "Al13": [10.28, 10.56, 10.21], "Al14": [8.4, 4.92, 7.98], "Al15": [10.22, 1.88, 5.38], "Al16": [10.06, 10.59, 3.18], "Al17": [2.4, 9.39, -0.15], "Al18": [3.39, 8.97, 4.62], "Al19": [0.46, 7.64, 9.25], "Al20": [1.2, 10.61, 6.05], "O21": [8.88, 6.9, 11.72], "O22": [8.8, 8.93, 6.21], "O23": [6.76, 5.04, 7.03], "O24": [2.54, -0.02, 4.63], "O25": [9.94, 8.16, 8.26], "O26": [4.78, 5.97, 2.17], "O27": [8.93, 6.1, 6.78], "O28": [7.02, 1.15, -0.45], "O29": [7.06, 1.65, 2.37], "O30": [6.22, 7.53, 6.65], "O31": [5.47, 0.09, 1.06], "O32": [6.31, 6.25, 0.36], "O33": [2.14, 3.14, 8.39], "O34": [10.07, 4.01, 8.05], "O35": [9.38, 4.2, 2.14], "O36": [1.05, 8.94, 6.61], "O37": [4.14, 8.74, 0.27], "O38": [4.65, 1.79, 3.77], "O39": [6.85, 8.04, 4.23], "O40": [4.49, 8.62, 3.18], "O42": [9.48, 11.03, 1.07], "O44": [4.44, 9.5, 8.27], "O45": [-0.11, 0.35, 4.97], "O46": [6.45, 3.69, 0.7], "O47": [4.76, 7.04, 8.72], "O49": [7.51, 3.22, 8.45], "O50": [2.03, 7.9, 3.99], "O51": [10.95, 3.52, 5.47], "O52": [8.83, 1.99, 6.42], "O53": [9.32, 6.79, 4.39], "O54": [0.37, 1.4, 7.16], "O55": [0.65, 6.36, 7.94], "O56": [3.32, 4.91, -0.08], "O57": [2.74, 0.38, 9.66], "O58": [0.28, 6.65, 10.66], "O60": [7.35, 8.62, 1.22], "O61": [11.52, 0.88, 2.36], "O62": [11.2, 1.36, 9.53], "O63": [7.15, 6.17, 2.96], "O64": [2.11, 8.3, 9.0], "O65": [4.72, 4.31, 8.26], "O66": [5.25, 5.95, 4.86], "O67": [2.28, 9.36, 1.65], "O68": [2.6, 6.81, 1.37], "O69": [2.74, 5.34, 3.85], "O70": [4.26, 2.34, 10.28], "O72": [9.15, 0.03, 8.88], "O73": [9.41, 1.99, 3.67], "O74": [3.32, 7.79, 6.15], "O75": [7.36, 8.21, 9.15], "O76": [2.91, 2.63, 5.17], "O78": [2.62, 0.3, 7.16], "O79": [8.33, 4.35, 4.71], "O80": [0.39, 5.94, 2.6], "O81": [8.38, 5.67, 9.58], "O83": [5.96, 3.8, 3.11], "O84": [8.29, 10.02, 3.28], "O85": [4.77, 9.78, 5.5], "O86": [5.16, 1.73, 7.75], "O87": [6.85, 9.9, 7.57], "O88": [2.93, 5.27, 6.43], "O89": [0.61, 6.01, 5.5], "O90": [3.44, 0.85, 1.95], "Zr91": [4.22, 4.03, 4.3], "Zr92": [4.31, 6.71, 0.2], "Zr93": [8.49, 7.94, 2.84], "Zr94": [4.78, 6.02, 7.03], "Zr95": [7.34, 2.52, 4.23], "Zr96": [2.35, 1.7, 3.37], "Zr97": [1.03, 7.88, 2.1], "Zr98": [10.42, 2.48, 1.63], "Zr99": [7.47, 6.13, 5.29], "Zr100": [4.56, 1.2, 5.73], "Zr101": [7.46, 10.6, 1.35], "Zr102": [6.89, 9.67, 5.55], "Zr103": [10.34, 7.52, 6.32], "Zr104": [9.53, 2.03, 8.25], "Zr105": [4.89, 0.57, 9.39], "Zr107": [5.11, 2.17, 1.77], "Zr108": [10.29, 4.76, 3.94], "Zr110": [9.84, 5.24, 10.96], "N111": [6.64, 1.0, 5.25]}}]}